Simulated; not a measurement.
{"formula": "GeTe", "space_group": "R3m", "property": "a dopant's or impurity's charge states, levels and formation energy", "of": {"defect": "Se on Te's site"}, "series": ["Guests on Te's site in GeTe (R3m)", "Se on Te's site in different crystals"], "results": {"r²SCAN+rVV10": {"method": {"name": "r²SCAN+rVV10 supercell at one k-point, searched from several starting structures in PBEsol, corrected for its size, and set against HSE06's band edges, with the energies of the states that are stable or nearly so from a larger supercell of 100 atoms at four k-points", "program": "VASP 6.6.1 for the supercells and the alignment of the band edges, and our DFT code for the host's permittivities, gap in HSE06 and competing phases, with our own scripts for the search, the relaxations and the size correction", "known_error": "As it's run here, against 16 measured levels of s and p elements on a site (12 in Si or Ge), this method was 0.09 eV off on average, or 7% of the gap (34% at worst), where guessing mid-gap is 31% off. That passed our mark. It gave no value for 2 more. For impurities of all sorts it missed our pass mark in Ge, since it lacked over a fifth of the levels and it often mistook the change from one guest to another: 29 levels were 24% of the gap off on average, and mostly too high. The tests of the method as it's run here weren't blind: the calculation, and our rules for which values count, were refined after results on those cases had been seen, though nothing was fitted to them. Formation energies were checked only for 8 interstitial 3d metals in Si, and were 0.43 eV (16%) from measured ones on average, and mostly too low.", "formation_energies": "They are VASP's, all raised by 0.01 eV, which is our DFT code's difference from it on single points at a charge of 0, each with its own elements. That is because VASP's PAW files here are lighter."}, "values": {"host_band_gap_in_HSE06_eV": 0.72, "stable_charges": [0], "transition_levels": [], "formation_energy_with_fermi_level_at_valence_band_top_eV": {"0": 0.2, "-1": 1.22, "-2": 2.12}, "formation_energy_with_fermi_level_in_mid_gap_eV": 0.2, "growth_for_these_energies": {"favours_the_defect": "most", "chemical_potentials_from_elements_at_0_K_eV": {"Se": -0.48, "Te": -0.08}, "in_equilibrium_with": ["solid GeSe from Alexandria"]}}, "bader_charges": {"method": "Bader's partition of r²SCAN+rVV10's density in our DFT code, on VASP's structures and spins, in units of e. They are usually much smaller than formal charges.", "by_the_cell's_charge": {"0": {"guest": -0.66, "atom_that_it_replaces": -0.39, "nearest_neighbours": [{"element": "Ge", "count": 3, "mean_charge": 0.47, "in_the_perfect_crystal": 0.39}]}}}, "second_code": {"method": "Our DFT code repeated the stable states in r²SCAN+rVV10 as single points on VASP's structures and spins, with its own PAW files and its own energies of the elements. It then searched each for a lower electronic state, with the spin free and the atoms held. The structures, the band edges, any change in a larger supercell and any hydrogen-like estimate are taken from the first calculation, so those aren't checked.", "formation_energy_from_the_elements_in_mid_gap": {"VASP_eV": -0.21, "dft_eV": -0.2, "difference_as_percent": 3.8}, "search_by_charge": {"0": "It found no state more than 0.05 eV lower."}}}, "HSE06": {"method": {"name": "HSE06 supercell at one k-point, with the atoms relaxed from where r²SCAN+rVV10 left them after a search in PBEsol, and corrected for its size, with r²SCAN+rVV10's changes of energy in a larger supercell of 100 atoms at four k-points", "program": "Our DFT code, after the semilocal runs in VASP 6.6.1, with our own scripts for the search, the relaxations and the size correction", "known_error": "As it's run here, against 18 measured levels of s and p elements on a site (13 in Si or Ge), this method was 0.08 eV off on average, or 9% of the gap (36% at worst), and mostly too high, where guessing mid-gap is 32% off. That passed our mark. For impurities of all sorts it missed our pass mark in Ge, since it lacked over a fifth of the levels and it often mistook the change from one guest to another: 30 levels were 24% of the gap off on average, and mostly too high. The tests of the method as it's run here weren't blind: the calculation, and our rules for which values count, were refined after results on those cases had been seen, though nothing was fitted to them."}, "values": {"host_band_gap_eV": 0.72, "stable_charges": [0], "transition_levels": []}}, "DD-RSH-CAM": {"method": {"name": "DD-RSH-CAM supercell at one k-point, with the atoms relaxed from where r²SCAN+rVV10 left them after a search in PBEsol, and corrected for its size, with r²SCAN+rVV10's changes of energy in a larger supercell of 100 atoms at four k-points", "program": "Our DFT code, after the semilocal runs in VASP 6.6.1, with our own scripts for the search, the relaxations and the size correction", "known_error": "As it's run here, against 16 measured levels of s and p elements on a site (13 in Si or Ge), this method was 0.10 eV off on average, or 10% of the gap (42% at worst), and mostly too high, where guessing mid-gap is 31% off. That passed our mark. It gave no value for 2 more. For impurities of all sorts it missed our pass mark in Ge, since it lacked over a fifth of the levels and it often mistook the change from one guest to another: 30 levels were 23% of the gap off on average, and mostly too high. The tests of the method as it's run here weren't blind: the calculation, and our rules for which values count, were refined after results on those cases had been seen, though nothing was fitted to them."}, "values": {"host_band_gap_eV": 0.54, "stable_charges": [0], "transition_levels": []}}}, "agreement": "The functionals r²SCAN+rVV10, HSE06 and DD-RSH-CAM agree that this defect stays neutral, with no donor or acceptor level. These results aren't independent: the hybrids start from r²SCAN+rVV10's structures and spins, or from each other's, and try no other charge, and r²SCAN+rVV10 takes HSE06's band edges.", "formation_energy_from_the_elements_in_mid_gap": {"about": "The guest comes from its element at 0 K, and any atom that it replaces returns to its own, so no compound limits their chemical potentials. The Fermi level is in the middle of HSE06's gap, and each method has its own lowest charge there. The elements have r²SCAN's structures and magnetic orders in each method, but for weak moments and moves worth under 0.05 eV, and any change that r²SCAN found in a larger supercell is added in each. Unless it's noted otherwise, the r²SCAN and rev-vdW-DF2 values are VASP's, shifted by our DFT code's difference from it on single points in r²SCAN. The HSE06 value comes from the same code and supercells as its levels, with no dispersion forces. The rev-vdW-DF2 value comes from single points in VASP on r²SCAN's structures and spins, at each charge within 0.5 eV of the lowest in r²SCAN. HSE06's and rev-vdW-DF2's formation energies haven't been checked against measurements.", "r²SCAN+rVV10": {"program": "VASP, shifted towards our DFT code", "charge": 0, "energy_eV": -0.2}, "HSE06": {"program": "our DFT code", "charge": 0, "energy_eV": -0.17, "by_charge_with_fermi_level_at_valence_band_top_eV": {"0": -0.17}}, "rev-vdW-DF2": {"program": "VASP, shifted towards our DFT code", "charge": 0, "energy_eV": -0.25}, "agreement": {"on_the_sign": "they agree", "spread_eV": 0.08, "spread_as_percent_of_the_mean_size": 39}}, "explaining_quantities": {"about": "These are for the first supercell, and the charges that came out stable, except those whose energy is only an estimate. Each functional relaxes from the last one's structure, and stops once it's predicted to gain under 8 meV more (16 in r²SCAN, after its first step), so distances may be a few hundredths of an Å off its own minimum, or still the last one's. One k-point can split bonds that should be equal, by as much as 6% for a soft centre in a narrow gap, and so a splitting of that size doesn't show a real distortion. A guest's move off its site may be false too. Orbitals are Kohn–Sham ones at the supercell's one k-point, which misses the band edges, and count from that functional's own valence-band top with no correction for the cell's charge, so they aren't transition levels. The nearest atoms needn't all be bonded.", "host_band_edges_on_r²SCAN+rVV10's_structure_with_the_mean_potentials_aligned": {"r²SCAN+rVV10": {"valence_band_top_eV": 0.0, "conduction_band_bottom_eV": 0.52}, "HSE06": {"valence_band_top_eV": -0.11, "conduction_band_bottom_eV": 0.61}}, "host_static_permittivity_in_r²SCAN_principal_values": [39.2, 105.8, 105.8], "r²SCAN+rVV10": {"moments_and_shares": "within VASP's atomic spheres", "nearest_atoms_of_the_replaced_atom_Å": {"Ge": [2.8, 2.86, 2.86, 3.17, 3.18, 3.23]}, "by_charge": {"0": {"no_atom_moved_in_this_functional": true, "nearest_atoms_Å": {"Ge": [2.61, 2.67, 2.68, 3.24, 3.25, 3.32]}, "guest_off_its_site_Å": 0.12, "largest_move_of_a_host_atom_Å": 0.13, "the_cell's_moment_μB": 0, "highest_filled_orbital": {"eV": -0.41, "percent_on_the_guest": 2}, "lowest_empty_orbital": {"eV": 0.85, "percent_on_the_guest": 1}}}}, "HSE06": {"moments_and_shares": "Hirshfeld's and Voronoi's, in our DFT code", "nearest_atoms_of_the_replaced_atom_Å": {"Ge": [2.8, 2.86, 2.86, 3.18, 3.18, 3.23]}, "by_charge": {"0": {"no_atom_moved_in_this_functional": true, "nearest_atoms_Å": {"Ge": [2.61, 2.67, 2.68, 3.25, 3.25, 3.33]}, "guest_off_its_site_Å": 0.12, "largest_move_of_a_host_atom_Å": 0.13, "the_cell's_moment_μB": 0, "highest_filled_orbital": {"eV": -0.48, "percent_on_the_guest": 1}, "lowest_empty_orbital": {"eV": 1.09, "percent_on_the_guest": 2}}}}, "DD-RSH-CAM": {"moments_and_shares": "Hirshfeld's and Voronoi's, in our DFT code", "nearest_atoms_of_the_replaced_atom_Å": {"Ge": [2.81, 2.87, 2.87, 3.17, 3.17, 3.22]}, "by_charge": {"0": {"no_atom_moved_in_this_functional": true, "nearest_atoms_Å": {"Ge": [2.62, 2.68, 2.69, 3.23, 3.24, 3.31]}, "guest_off_its_site_Å": 0.12, "largest_move_of_a_host_atom_Å": 0.13, "the_cell's_moment_μB": 0, "highest_filled_orbital": {"eV": -0.46, "percent_on_the_guest": 2}, "lowest_empty_orbital": {"eV": 0.89, "percent_on_the_guest": 2}}}}}, "structure": {"host": {"relaxed_in": "r²SCAN+rVV10", "relaxed_by": "our DFT code", "cell": {"a": 4.171, "c": 10.808}, "sites": [["Ge", "3a", 0, 0, 0], ["Te", "3a", 0, 0, 0.4678]], "starting_structure": "a calculated one from the Materials Project"}, "defect_in_r²SCAN+rVV10": {"supercell_vectors_Å": [[0.0, 0.0, -10.808], [10.428, 6.021, -3.603], [0.0, -12.042, -3.603]], "the_16_nearest_atoms_from_the_guest_by_charge_Å": {"0": [["Ge", 1.93, 1.12, -1.35], ["Ge", -0.04, -2.32, -1.34], ["Ge", -2.03, 1.13, -1.34], ["Ge", 2.03, -1.23, 2.19], ["Ge", -0.06, 2.39, 2.2], ["Ge", -2.15, -1.23, 2.22], ["Te", 2.07, 3.59, 0.12], ["Te", 4.15, -0.01, 0.11], ["Te", -2.09, -3.6, 0.13], ["Te", -4.16, 0.0, 0.12], ["Te", 2.08, -3.61, 0.11], ["Te", -2.1, 3.61, 0.12], ["Te", 2.08, -1.21, -3.49], ["Te", -0.01, 2.41, -3.49], ["Te", -2.09, -1.21, -3.48], ["Te", 2.07, 1.2, 3.72]]}}}, "notes": {"on all the methods": ["Charges from +2 to −2 were calculated, in a supercell of 50 atoms whose images lie 10.8 Å apart. There, at one mean-value k-point, away from Γ, VASP relaxed 62 defect structures with PBEsol, and then, with r²SCAN+rVV10, the best at each charge that the defect held. A relaxation stops, often at its first step in the second functional, once it is predicted to gain under 4 meV more in the first or 8 meV in the second (16 after its first step), and that gain is counted. One that runs out of steps may have up to 50 meV left. The size correction (after Kumagai and Oba) uses a static permittivity of 39 to 106 by axis. Of the structures in PBEsol, 36 began from random distortions, at charges of 0, −1 and −2, and 15 of these came to no usable end. Where PBEsol left other forms near the best there, the lowest few were relaxed in r²SCAN+rVV10 too. That stage found no clearly lower state that is counted.", "An electron that might trap itself beside it wasn't sought.", "Only the nearest neighbours are listed, so longer bonds may be left out.", "Every value leaves out spin–orbit coupling, which in r²SCAN+rVV10 narrows the host's gap by 0.10 eV (20%).", "The host was relaxed with its symmetry kept. On a coarser k-mesh that both codes took, VASP's gap with the supercell's PAW files differs from our DFT code's in HSE06 by −0.020 eV (−2.7%), and in DD-RSH-CAM by +0.030 eV (+5.5%).", "DD-RSH-CAM's share of exact exchange comes from the electronic permittivity in r²SCAN, and wasn't made self-consistent. Fitted to the screening in the random-phase approximation on r²SCAN's bands, its inverse range is 1.21 Å⁻¹.", "The search can still miss a lower structure. In 91 settled defects of a random sample, twelve further random starting structures at each charge that they held lowered the least energy at some Fermi level by over 0.1 eV in 11, in r²SCAN's first supercell. The median of those falls was 0.4 eV (17% of the gap), and the largest 1.9 eV. Counting unstable charges too, 27 of 424 states fell by over 0.1 eV. This record's values include no such further random structures.", "To scale any error here, 0.1 eV is 14% of this crystal's gap in HSE06. The tests and other runs of ours that the methods' notes cite mostly used earlier builds of the programs."], "on r²SCAN+rVV10": ["Aligned by the mean electrostatic potential, HSE06's valence-band top lies 0.11 eV below r²SCAN+rVV10's, and its conduction-band bottom 0.09 eV above r²SCAN+rVV10's, whose gap is 0.52 eV with the supercell's settings. Unless it is said below, a deep level stays put while those edges move, so its depth changes by that edge's shift.", "With r²SCAN+rVV10, VASP also relaxed the states that are stable or nearly so in a larger supercell, of 100 atoms whose images lie 14.0 Å apart, and corrected them likewise. That changed their energies by −0.08 eV at 0 and −0.06 eV at −1. In that cell they and the perfect crystal were last relaxed with four k-points in place of one, which by itself changed their energies by up to 0.02 eV, except that a state with a trapped or a widely spread carrier kept one, and takes that change from a state without it. One k-point had distorted the perfect crystal there, by 0.06 Å (root mean square), which the four undid. The first supercell keeps such a distortion, of 0.04 Å in r²SCAN+rVV10, so its structures are less sure. The results include those changes, while the structures are the first cell's. Any other charge takes the change of the nearest one that was repeated. Counting from the valence-band top, the first cell alone gave no level in the gap.", "The defect is neutral at every Fermi level, with no level in the gap. No negative state was found to be stable in the gap (though the crossing (0/−1) lies only 0.30 eV inside the conduction band).", "At a charge of 0, it has 6 Ge at 2.61 to 3.32 Å, where Te had 6 Ge at 2.81 to 3.23 Å.", "At a charge of −1 and −2, where it isn't stable, the last carriers may be the band's own, which only so small a cell holds near the defect.", "The chemical potentials rest on energies at 0 K in r²SCAN+rVV10, by our DFT code, of the elements, the host and any competing phases, each relaxed within its symmetry and searched for lower magnetic states in small cells. Those phases were picked from lists of known and predicted crystals by earlier calculations and learned potentials' estimates, so one may have been missed. Unmeasured cells that seem to be only the host with a little of the guest weren't counted.", "The formation energy depends only on the difference between the two chemical potentials, and other pairs may give the same."], "on HSE06": ["Our DFT code then relaxed the perfect cell and three of the defect's structures in HSE06, on the same lattice but without dispersion forces. The perfect cell's atoms moved by up to 0.01 Å, which gained 0.01 eV, and the defect's structures were given the same moves beforehand. The valence-band top and the gap of 0.72 eV are HSE06's by our DFT code for the crystal's own cell, whose atoms were relaxed likewise, but on a k-mesh and with its symmetry kept. That hardly changed the gap.", "At each structure's end our DFT code searched for a lower electronic state, with the net spin free. The atoms were held in that search, so it can miss a state that is lower only once they have moved. For the states that count it found none more than 0.03 eV lower.", "With r²SCAN+rVV10, VASP also relaxed the states that are stable or nearly so in a larger supercell, of 100 atoms whose images lie 14.0 Å apart, and corrected them likewise. That changed their energies by −0.08 eV at 0 and −0.06 eV at −1. In that cell they and the perfect crystal were last relaxed with four k-points in place of one, which by itself changed their energies by up to 0.02 eV, except that a state with a trapped or a widely spread carrier kept one, and takes that change from a state without it. One k-point had distorted the perfect crystal there, by 0.06 Å (root mean square), which the four undid. The first supercell keeps such a distortion, of 0.04 Å in r²SCAN+rVV10, so its structures are less sure. HSE06 wasn't run in that cell, and its energies at those charges are given the same changes. Any other charge takes the change of the nearest one that was repeated.", "The defect is neutral at every Fermi level, with no level found in the gap. No positive state was found to be stable in the gap. No negative state was found to be stable in the gap (though the crossing (0/−1) lies only 0.28 eV inside the conduction band).", "Counting from the valence-band top, the study from r²SCAN+rVV10's energies, in the same gap, has no level in the gap.", "At a charge of 0, it has 6 Ge at 2.61 to 3.33 Å, where Te had 6 Ge at 2.81 to 3.24 Å.", "The defect's own relaxation in HSE06 gained 0.00 eV at 0, 0.01 eV at −1 and 0.02 eV at −2."], "on DD-RSH-CAM": ["Our DFT code then relaxed the perfect cell and three of the defect's structures in DD-RSH-CAM, on the same lattice but without dispersion forces. The perfect cell's atoms moved by up to 0.01 Å, which gained 0.01 eV, and the defect's structures were given the same moves beforehand. The valence-band top and the gap of 0.54 eV are DD-RSH-CAM's by our DFT code for the crystal's own cell, whose atoms were relaxed likewise, but on a k-mesh and with its symmetry kept. That narrowed the gap by 0.01 eV. DD-RSH-CAM's share of exact exchange falls from 100% at short range to 3% at long range, which is the inverse of the crystal's electronic permittivity, and is half way between at 0.4 Å.", "At each structure's end our DFT code searched for a lower electronic state, with the net spin free. The atoms were held in that search, so it can miss a state that is lower only once they have moved. For the states that count it found none more than 0.03 eV lower.", "With r²SCAN+rVV10, VASP also relaxed the states that are stable or nearly so in a larger supercell, of 100 atoms whose images lie 14.0 Å apart, and corrected them likewise. That changed their energies by −0.08 eV at 0 and −0.06 eV at −1. In that cell they and the perfect crystal were last relaxed with four k-points in place of one, which by itself changed their energies by up to 0.02 eV, except that a state with a trapped or a widely spread carrier kept one, and takes that change from a state without it. One k-point had distorted the perfect crystal there, by 0.06 Å (root mean square), which the four undid. The first supercell keeps such a distortion, of 0.04 Å in r²SCAN+rVV10, so its structures are less sure. DD-RSH-CAM wasn't run in that cell, and its energies at those charges are given the same changes. Any other charge takes the change of the nearest one that was repeated.", "The defect is neutral at every Fermi level, with no level found in the gap. No positive state was found to be stable in the gap. No negative state was found to be stable in the gap (though the crossing (0/−1) lies only 0.26 eV inside the conduction band).", "Counting from the valence-band top, the study from r²SCAN+rVV10's energies, in HSE06's gap of 0.7 eV, has no level in the gap.", "At a charge of 0, it has 6 Ge at 2.62 to 3.31 Å, where Te had 6 Ge at 2.82 to 3.22 Å.", "The defect's own relaxation in DD-RSH-CAM gained 0.00 eV at 0, 0.01 eV at −1 and 0.00 eV at −2."]}, "run_times": ["HSE06 single point, with a search for lower states, in our DFT code (50 atoms): 167 s on 8 vCPUs (AMD EPYC).", "HSE06 relaxation, with a search for lower states, in our DFT code, 4 runs (50 atoms): 144 to 593 s each on 8 vCPUs (AMD EPYC, Intel Xeon).", "HSE06 band edges of the host in our DFT code (2 atoms): 6 s on 16 vCPUs (AMD EPYC).", "HSE06 relaxation of the host's own cell in our DFT code (2 atoms): 12 s on 8 vCPUs (AMD EPYC).", "HSE06 band edges of the host in our DFT code (2 atoms): 37 s on 8 vCPUs (Intel Xeon).", "DD-RSH-CAM single point, with a search for lower states, in our DFT code (50 atoms): 220 s on 8 vCPUs (AMD EPYC).", "DD-RSH-CAM relaxation, with a search for lower states, in our DFT code, 4 runs (50 atoms): 124 to 1,000 s each on 8 vCPUs (AMD EPYC, Intel Xeon).", "DD-RSH-CAM band edges of the host in our DFT code (2 atoms): 9 s on 16 vCPUs (AMD EPYC).", "DD-RSH-CAM relaxation of the host's own cell in our DFT code (2 atoms): 9 s on 8 vCPUs (AMD EPYC).", "DD-RSH-CAM band edges of the host in our DFT code (2 atoms): 42 s on 8 vCPUs (Intel Xeon).", "HSE06 single point of a reference in our DFT code, 2 runs (3 atoms): 17 to 22 s each on 8 vCPUs (AMD EPYC).", "r²SCAN+rVV10 single point, with a search for lower states, in our DFT code, 2 runs (50 atoms): 44 to 64 s each on 8 vCPUs (AMD EPYC, Intel Xeon).", "r²SCAN+rVV10 single point of a reference in our DFT code, 2 runs (3 atoms): 3 to 18 s each on 8 vCPUs (AMD EPYC, Intel Xeon)."]}